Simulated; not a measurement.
{"material": "amorphous Al₅₇Hf₄₃ oxynitride with 50% N", "family": "amorphous high-κ oxides", "design": {"base": "Hf", "second": "Al", "second_percent": 57, "third": null, "third_percent": 0, "fourth": null, "fourth_percent": 0, "nitrogen": 50}, "nominal_atomic_percent": {"Al": 24.03, "Hf": 18.13, "N": 28.92, "O": 28.92}, "method": "One cell of this glass, which learned potentials quenched from the melt and DFT then relaxed. One cell's values scatter about the glass's. Springs kept the hot anions from pairing. So fast a quench leaves more disorder than a real glass has, and the composition may really crystallise or unmix. VASP then calculated the cells in r²SCAN+rVV10 at one k-point, without spin. A cell counts as relaxed if no force is over 0.15 eV/Å. A learned potential proposes how the ions follow a strain or a field, and directions in which it slides are pinned. That can leave one cell's modulus a fifth too high. The moduli are Voigt's averages, an upper bound. Neighbours are counted within 1.32 times the cation's usual distance to its three nearest anions, and their means are over the cations. The mean bond length averages each kind of bond's median. The formation energy is from the elements' crystals and molecules, whose runs had their own cutoff and k-meshes, with no correction. The electrons' responses are plain r²SCAN's. The spectrum is of independent electrons on a finer mesh, with the empty bands raised by HSE06's shift. Tauc's line is fitted where α is 30,000 to 200,000 per cm, and no gap is given where it ends well below the cells' lowest transitions. The index is at 633 nm, from ε∞ in a finite field, with that spectrum's dispersion.", "check_against_measurements": {"summary": "Against measurements on dense films and bulk glasses of oxides and oxynitrides, this method's mean error, and its root-mean-square error in a change, were: density 1% low and 5% (45 cases); Young's modulus 18% low and 21% (29 cases); index 1% high and 3% (34 cases); dielectric constant κ 3% low and 37% (76 cases); Tauc gap 13% low and 23% (31 cases, and 1 with no value). Over amorphous materials of all sorts, they were 1% high and 2% for 50 bond lengths, and 1% high and 13% for 53 coordination numbers. No formation energy or thermal conductivity was compared.", "properties": {"density": {"bar": "met", "least_change_taken_as_resolved": "12%"}, "Young's modulus": {"bar": "missed, with an error in a change of 21% (23% among films), against a bar of 11% and 64% for predicting no change", "least_change_taken_as_resolved": "26%"}, "refractive index": {"bar": "missed, with an error in a change of 4.1% among films, against a bar of 3.5% and 19% for predicting no change", "least_change_taken_as_resolved": "7%"}, "dielectric constant κ": {"bar": "missed, with an error in a change of 37% (45% among films), against a bar of 15% and 90% for predicting no change", "least_change_taken_as_resolved": "57%"}, "Tauc gap": {"bar": "missed, with an error in a change of 23%, against a bar of 9% and 39% for predicting no change", "least_change_taken_as_resolved": "26%"}, "mean bond length": {"bar": "missed, with an error in a change of 2.7% among films, against a bar of 2% and 22% for predicting no change", "least_change_taken_as_resolved": "4%"}, "mean coordination number": {"bar": "missed, with an error in a change of 13% (15% among films), against a bar of 10% and 69% for predicting no change", "least_change_taken_as_resolved": "17%"}}}, "atoms_in_the_cell": {"Al": 24, "Hf": 17, "N": 28, "O": 28}, "density_g_per_cm3": 6.555, "youngs_modulus_gpa": 195.412, "mean_coordination": 4.878, "mean_bond_length_angstrom": 1.991, "formation_energy_ev_per_atom": -2.428, "static_dielectric_constant": 15.878, "refractive_index": 2.178, "tauc_gap_ev": 3.66, "bulk_modulus_gpa": 162.699, "shear_modulus_gpa": 75.169, "electronic_dielectric_constant": 4.535, "hse06_gap_between_levels_at_gamma_ev": 3.908, "failures": [], "structure_from_the_learned_potential": {"cubic_cell_side_angstrom": 10.489, "positions_angstrom": {"Al": [[0.199, 3.172, 1.889], [10.433, 1.65, 9.946], [7.839, 7.482, 4.439], [2.831, 5.61, 7.574], [6.299, 1.544, 3.229], [8.986, 9.726, 5.967], [3.576, 7.609, 9.734], [1.524, 9.542, 9.847], [5.866, 8.634, 2.75], [5.998, 9.8, 5.455], [3.334, 7.159, 4.533], [0.811, 7.258, 2.399], [8.679, 5.898, 8.586], [8.017, 3.122, 0.454], [9.445, 8.591, 8.802], [3.336, 8.984, 6.905], [10.381, 10.417, 1.939], [5.765, 5.418, 9.507], [5.629, 3.513, 1.202], [8.535, 8.188, 1.455], [0.618, 8.842, 4.556], [5.129, 3.238, 7.525], [0.874, 6.479, 10.041], [3.1, 2.247, 2.296]], "Hf": [[3.62, 9.831, 1.854], [6.285, 8.275, 9.735], [8.127, 3.734, 5.734], [3.508, 1.336, 5.076], [10.027, 6.267, 5.854], [5.189, 4.063, 4.334], [0.562, 3.531, 7.148], [7.841, 1.099, 7.955], [3.851, 5.974, 1.792], [1.715, 4.819, 4.4], [2.847, 2.97, 9.99], [0.947, 0.332, 7.057], [4.264, 0.219, 9.392], [8.08, 5.441, 2.553], [5.729, 6.661, 6.723], [7.331, 0.298, 0.511], [0.226, 2.063, 4.487]], "N": [[4.917, 6.695, 0.115], [3.693, 7.119, 6.404], [6.883, 6.549, 8.522], [8.407, 5.674, 4.554], [2.422, 10.068, 8.308], [1.421, 5.311, 6.408], [4.077, 8.029, 3.025], [2.895, 8.9, 0.29], [3.682, 5.382, 3.888], [5.614, 9.539, 1.045], [10.254, 3.979, 5.005], [9.096, 3.961, 1.684], [9.561, 10.076, 7.729], [3.796, 3.966, 1.016], [8.639, 1.715, 9.871], [3.396, 1.196, 0.609], [6.662, 4.132, 10.298], [6.722, 1.98, 1.495], [1.297, 6.894, 4.148], [9.423, 8.189, 5.074], [1.632, 3.194, 3.087], [8.211, 8.585, 10.178], [1.695, 1.982, 5.934], [7.294, 7.527, 2.639], [6.396, 0.054, 9.083], [6.422, 8.019, 5.439], [4.385, 10.322, 6.088], [4.601, 2.308, 3.412]], "O": [[9.45, 7.229, 7.646], [9.161, 4.751, 7.281], [4.335, 3.049, 5.959], [0.782, 1.866, 8.453], [2.155, 4.074, 8.429], [10.317, 0.069, 5.023], [1.802, 9.213, 5.849], [4.261, 2.153, 8.67], [0.926, 2.871, 0.317], [10.203, 1.528, 2.551], [0.407, 8.184, 9.761], [9.345, 2.155, 6.485], [0.767, 9.064, 2.709], [9.967, 5.541, 9.714], [0.476, 0.159, 0.271], [7.45, 0.077, 6.115], [2.357, 6.593, 9.002], [6.118, 10.275, 3.68], [2.678, 0.605, 3.263], [6.845, 2.772, 7.329], [7.091, 2.718, 4.333], [9.69, 6.899, 1.828], [4.624, 4.926, 8.112], [4.565, 8.532, 8.521], [1.824, 6.38, 1.191], [6.254, 4.914, 5.886], [8.716, 9.91, 1.883], [6.06, 4.768, 2.521]]}}, "structure_relaxed_by_dft": {"cubic_cell_side_angstrom": 10.463, "positions_angstrom": {"Al": [[0.2, 3.179, 1.874], [10.416, 1.647, 9.923], [7.798, 7.463, 4.412], [2.821, 5.601, 7.559], [6.27, 1.531, 3.217], [8.964, 9.693, 5.937], [3.572, 7.575, 9.75], [1.503, 9.503, 9.796], [5.828, 8.644, 2.679], [5.986, 9.769, 5.432], [3.323, 7.153, 4.532], [0.845, 7.237, 2.384], [8.672, 5.87, 8.556], [8.0, 3.107, 0.469], [9.426, 8.558, 8.776], [3.329, 8.962, 6.91], [10.37, 10.392, 1.924], [5.768, 5.413, 9.487], [5.608, 3.496, 1.201], [8.534, 8.17, 1.458], [0.627, 8.82, 4.529], [5.102, 3.206, 7.527], [0.894, 6.436, 10.031], [3.08, 2.28, 2.287]], "Hf": [[3.53, 9.82, 1.873], [6.29, 8.257, 9.703], [8.1, 3.736, 5.714], [3.491, 1.325, 5.071], [9.995, 6.247, 5.807], [5.182, 4.043, 4.344], [0.549, 3.517, 7.14], [7.822, 1.098, 7.915], [3.925, 5.933, 1.824], [1.725, 4.814, 4.416], [2.841, 2.953, 9.965], [0.941, 0.33, 7.024], [4.263, 0.176, 9.431], [8.039, 5.441, 2.513], [5.707, 6.647, 6.724], [7.339, 0.295, 0.498], [0.208, 2.071, 4.459]], "N": [[4.932, 6.679, 0.134], [3.67, 7.106, 6.404], [6.889, 6.539, 8.503], [8.35, 5.658, 4.524], [2.412, 10.041, 8.276], [1.401, 5.299, 6.411], [4.061, 8.006, 3.006], [2.892, 8.914, 0.259], [3.682, 5.374, 3.92], [5.559, 9.548, 0.992], [10.209, 4.013, 4.989], [9.063, 3.949, 1.705], [9.534, 10.042, 7.699], [3.775, 3.937, 1.04], [8.614, 1.712, 9.84], [3.369, 1.196, 0.637], [6.67, 4.153, 10.312], [6.706, 1.977, 1.489], [1.297, 6.89, 4.144], [9.398, 8.17, 5.017], [1.604, 3.216, 3.081], [8.209, 8.59, 10.169], [1.679, 1.996, 5.91], [7.253, 7.524, 2.602], [6.409, 0.021, 9.036], [6.418, 7.996, 5.455], [4.375, 10.286, 6.068], [4.579, 2.292, 3.406]], "O": [[9.438, 7.203, 7.611], [9.117, 4.718, 7.269], [4.311, 3.034, 5.959], [0.786, 1.848, 8.432], [2.171, 4.043, 8.391], [10.299, 0.071, 5.003], [1.807, 9.199, 5.824], [4.271, 2.117, 8.683], [0.925, 2.872, 0.311], [10.185, 1.528, 2.519], [0.408, 8.134, 9.736], [9.332, 2.153, 6.451], [0.819, 9.053, 2.675], [9.957, 5.504, 9.683], [0.465, 0.146, 0.25], [7.439, 0.088, 6.071], [2.37, 6.559, 9.001], [6.098, 10.237, 3.653], [2.614, 0.627, 3.285], [6.813, 2.762, 7.315], [7.054, 2.712, 4.32], [9.68, 6.883, 1.852], [4.633, 4.906, 8.1], [4.551, 8.496, 8.511], [1.86, 6.358, 1.193], [6.242, 4.915, 5.873], [8.704, 9.886, 1.896], [5.976, 4.796, 2.507]]}}, "run_times": ["melt and quench on the learned potential PET-MAD-S 1.6 (with VASP's single points, to correct its pressure), 6 runs (97 to 102 atoms): 6,168 to 13,751 s each on 4 vCPUs (AMD EPYC).", "r²SCAN+rVV10 relaxation in VASP, 6 runs (97 to 102 atoms): 316 to 778 s each on 16 vCPUs (AMD EPYC).", "r²SCAN response to a field in VASP, 4 runs (97 to 102 atoms): 1,249 to 1,482 s each on 16 vCPUs (AMD EPYC, Intel Xeon).", "r²SCAN+rVV10 force constants in VASP, 4 runs (97 to 102 atoms): 567 to 857 s each on 16 vCPUs (AMD EPYC).", "r²SCAN+rVV10 elastic constants in VASP, 6 runs (97 to 102 atoms): 689 to 1,421 s each on 16 vCPUs (AMD EPYC, Intel Xeon).", "HSE06 levels in VASP, 4 runs (97 to 102 atoms): 136 to 161 s each on 16 vCPUs (AMD EPYC, Intel Xeon).", "r²SCAN optical spectrum in VASP, 4 runs (97 to 102 atoms): 445 to 796 s each on 16 vCPUs (AMD EPYC)."]}